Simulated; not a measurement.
{"formula": "PbRhIO6", "space_group": "P312", "property": "refractive index and optical absorption", "method": {"name": "r²SCAN by independent particles, moved to HSE06's gap, without excitons, local fields, phonons or spin–orbit coupling", "program": "dft", "known_error": "In our tests on 54 crystals with direct gaps over 1.2 eV, it missed the refractive index measured below the gap by 3% on average, while Abbe numbers were about a quarter too high, and absorption near the edge was often only half the measured."}, "notes": ["If p, d or f levels of Pb and I form a band edge, spin–orbit coupling mixes them, which can brighten a weak or forbidden transition, though not one that parity forbids, and can shrink the spread between polarisations.", "The onsets share the error of HSE06's gap. In our tests on 13 compounds of Ru, Rh or Os without moments, to which it gave under 2.3 eV, HSE06's gap was always wider than the measured one, by 0.35 eV on average.", "In our tests on five halides of Tl or Pb, HSE06's gap with the coupling was 0.4 to 1.0 eV narrower than the measured one.", "Coordinates of k are in the reciprocal axes of the conventional cell.", "The remaining notes are on the crystal's structure and ground state.", "In our tests on compounds of Rh, Ir, Pd, Pt or Au with oxygen or a halogen, the gap in r²SCAN was typically 30 to 50% narrower than HSE06's, which may itself be too wide.", "With spin–orbit coupling a gap in r²SCAN is usually too narrow, so it needn't be nearer the real one than the gap without."], "caution": "Some of these results are doubtful; see the notes after them.", "values": {"refractive_index_at_long_wavelengths": 2.27, "electronic_permittivity": 5.14, "refractive_index_at_589_nm": 2.39, "refractive_index_at_589_nm_by_polarisation": {"across c": 2.46, "along c": 2.25}, "birefringence_at_long_wavelengths": 0.165, "birefringence_at_589_nm": 0.218, "abbe_number": null, "onset_of_direct_absorption_at_1_per_μm_eV": 3.02, "onset_above_band_gap_eV": 0.53, "onset_of_direct_absorption_at_10_per_μm_eV": 3.17, "direct_absorption_at_589_nm_per_μm": 0, "efficiency_of_an_ideal_solar_cell_0.5_μm_thick_by_direct_absorption_percent": 3.7}, "structure": {"cell": {"a": 5.224, "c": 5.411}, "sites": [["Pb", "1a", 0, 0, 0], ["Rh", "1d", "1/3", "2/3", 0.5], ["I", "1f", "2/3", "1/3", 0.5], ["O", "6l", 0.3778, 0.0153, 0.6987]], "relaxed_in": "r²SCAN", "starting_structure": "a calculated one from the Alexandria database"}, "ground_state": {"method": "r²SCAN", "program": "dft", "energy_above_hull_meV_per_atom": 35, "magnetic_order": "none"}, "notes_on_the_results": {"notes": ["Every transition is moved up by 1.27 eV, which makes the least direct gap 2.94 eV, as in HSE06. The band gap in HSE06 is 2.49 eV, and without phonons nothing is absorbed between the two.", "The transition across r²SCAN's least direct gap, at a point near k = (0.62, −0.29, 0.31), is weak: its Kane energy 2|p|²/m is 0.02 eV, as a mean over polarisations (0.01 across c and 0.04 along c). No transition at that point up to 3.0 eV higher has a mean Kane energy of 1 eV.", "Some polarisation reaches 1 per μm at 3.01 eV, and at 3.17 eV all of them do, a spread of 0.17 eV. By axis, it is first reached at 3.01 eV across c and 3.17 eV along c.", "Up to 10 eV, the mean ε₂, smoothed by 0.1 eV, has peaks of 3.6 at 4.5 eV, 7.2 at 6.5 eV and 6.3 at 7.5 eV.", "The mean index rises by 0.1267 from 656 to 486 nm, for an Abbe number of 11.0, which doesn't count, since with phonons the crystal would absorb some of that light across its indirect gap.", "Sunlight (AM1.5G) offers 6.3 mA/cm² above the band gap of 2.49 eV, of which a film 500 nm thick on a mirror, with no reflection at its front, absorbs 1.9 by direct transitions. With only the radiative loss of a perfect absorber with that gap, a film's efficiency would be 3.7%. With so indirect a gap a real film also absorbs with a phonon's help, as silicon does, and could be far more efficient.", "Spin–orbit coupling, which is left out, narrows the least direct gap by 0.34 eV, and may move the onsets by as much. A solar cell's efficiency could be far from this one."]}, "run_times": {"this_property": ["HSE06 single point with band energies (9 atoms, 5×5×5 k-mesh, bands at 6 k-points): 39 s on 16 vCPUs (Intel Xeon).", "r²SCAN single point with independent-particle optics (9 atoms, 150 k-points, 75-point k-mesh for the optics, 75 bands, k·p interpolation between the k-points): 31 s on 4 vCPUs (Intel Xeon).", "r²SCAN single point with independent-particle optics (9 atoms, 150 k-points, 1 k-point for the optics, 19 empty bands): 20 s on 4 vCPUs (Intel Xeon).", "Together these used 14 vCPU-minutes."]}}